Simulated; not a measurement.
{"formula": "PbHgCl4", "space_group": "C2/c", "property": "relaxed structure and formation energy", "method": {"name": "r²SCAN+rVV10", "program": "dft"}, "notes": ["The values with spin–orbit coupling rest on a further run, with no atom moved. All the others leave it out. In our tests on four compounds of Pb, formation energies lay 0.12 eV per atom below measured enthalpies on average without the coupling, and 0.03 below with it.", "The hull is built from a list of measured and predicted phases of these elements, in the same method. Most of those were relaxed by a learned potential and then loosely by DFT, which in a few left the potential's cell as it was.", "Without spin–orbit coupling, which lowers free atoms of Tl, Pb, Bi and Po, the cohesive energy is too high.", "A label such as Cl1 counts that element's sites, in the structure's order.", "The formation energy is relative to fcc Pb, solid Hg and Cl₂ molecules.", "Our list of phases has no other structure of this formula, so none was compared.", "Without spin–orbit coupling, the gap in r²SCAN+rVV10 of a halide of Tl or Pb is typically about 10% too narrow.", "With spin–orbit coupling a gap in r²SCAN+rVV10 is usually too narrow, so it needn't be nearer the real one than the gap without."], "structure": {"cell": {"a": 9.288, "b": 14.302, "c": 6.691, "beta": 132.94}, "sites": [["Pb", "4e", 0, 0.1391, 0.25], ["Hg", "4e", 0, 0.5982, 0.25], ["Cl", "8f", 0.1672, 0.2869, 0.6555], ["Cl", "8f", 0.2309, 0.0364, 0.7875]], "relaxed_in": "r²SCAN+rVV10", "before_relaxation": {"source": "a calculated one from the Alexandria database", "space_group": "C2/c", "cell": {"a": 9.77, "b": 15.198, "c": 6.849, "beta": 134.19}, "sites": [["Pb", "4e", 0, 0.1619, 0.25], ["Hg", "4e", 0, 0.5831, 0.25], ["Cl", "8f", 0.164, 0.2948, 0.6434], ["Cl", "8f", 0.2262, 0.0465, 0.7841]]}}, "values": {"formation_energy_eV_per_atom": -1.127, "energy_above_hull_meV_per_atom": 27, "cohesive_energy_eV_per_atom": 2.64, "band_gap_eV": 3.06, "gap_is_direct": false, "least_direct_gap_eV": 3.23, "density_g_per_cm3": 5.61, "volume_Å3_per_atom": 27.11, "magnetic_order": "none", "formation_energy_with_spin_orbit_eV_per_atom": -1.069, "band_gap_with_spin_orbit_eV": 2.96, "least_direct_gap_with_spin_orbit_eV": 3.11, "dimensions_of_bonding": 3, "is_polar": false, "nearest_neighbours_Å": {"Hg–Cl": 2.46, "Pb–Cl": 2.9}, "neighbours": {"Pb": "8 Cl at 2.90 to 3.20 Å [PbCl₈ triangular dodecahedron]", "Hg": "4 Cl (2 at 2.46 and 2 at 2.62 Å) [HgCl₄, with angles of 101, 102, 106 and 138°]", "Cl1": "1 Hg at 2.62 Å and 2 Pb at 2.90 and 2.92 Å", "Cl2": "1 Hg at 2.46 Å and 2 Pb at 3.03 and 3.20 Å"}, "lowest_mixture_of_other_formulas": [{"formula": "HgCl2", "space_group": "Pnma", "share_of_atoms": 0.5, "formation_energy_eV_per_atom": -0.845, "structure_is_from": "the Materials Project"}, {"formula": "PbCl2", "space_group": "Pnma", "share_of_atoms": 0.5, "formation_energy_eV_per_atom": -1.464, "structure_is_from": "the Materials Project"}], "energy_above_that_mixture_meV_per_atom": 27}, "notes_on_the_results": {"notes": ["DFT reaches this structure both by itself and after a learned potential has taken the relaxation's first steps. No distortion of lower symmetry was looked for, except any that an order of spins or orbitals brings, so the crystal may be unstable against one.", "Through its 8 Cl, Pb shares edges with 4 Pb, and corners with 8 Hg. Through its 4 Cl, Hg shares corners with 8 Pb.", "The crystal's strongest bonds, judged by their lengths, formed layers before its relaxation, and now form a three-dimensional network. A bond that joins them, Pb–Cl, has shortened from 3.77 to 3.20 Å.", "No moments survive from a start with parallel spins.", "The band gap is indirect, from the zone-boundary point k = (0, 1, 0) to a point near k = (0.08, 1, 0.28). The least direct gap lies at the zone-boundary point k = (0, 1, 0). Here k is in the reciprocal axes of the conventional cell."], "on_the_method": {"known_error": "On compounds with a large volume per atom in our tests, it missed measured formation enthalpies by 0.06 eV per atom and volumes by 1.7% on average. Its competing phases and elements may have used any of our builds. Put on one zero, their energies agreed within 0.13 meV per atom in nine of ten, but about one magnetic run in fifty ended in another state."}}, "run_times": {"relaxation_and_ground_state": ["The learned potential PET-MAD, first guess at the structure, which DFT may not use (12 atoms): 9 s on 4 vCPUs (AMD EPYC).", "r²SCAN+rVV10 single point, 3 runs (12 atoms): from 6 s (3×3×3 k-mesh) to 15 s (36 k-points, spin-polarised) on 4 vCPUs (Intel Xeon), summing to 35 s.", "r²SCAN+rVV10 relaxation, 3 runs (12 atoms): from 5 s (3×3×3 k-mesh, 2 steps) to 14 s (36 k-points, 11 steps) on 16 vCPUs (Intel Xeon), summing to 25 s.", "r²SCAN+rVV10 relaxation (12 atoms, 16 k-points, 11 steps): 19 s on 4 vCPUs (Intel Xeon).", "r²SCAN+rVV10 single point with band energies (12 atoms, 32 k-points, bands at 82 k-points): 7 s on 16 vCPUs (Intel Xeon).", "r²SCAN+rVV10 single point with band energies (12 atoms, 32 k-points, bands at 15 k-points): 11 s on 4 vCPUs (Intel Xeon).", "r²SCAN+rVV10+SOC single point with band energies, 2 runs (12 atoms, 3×3×3 k-mesh): 10 s (with a search for the band edges over many further k-points) and 11 s (bands at 13 k-points) on 16 vCPUs (Intel Xeon).", "Together these used 19 vCPU-minutes."]}}